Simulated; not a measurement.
{"reaction": "[WO₂(O₂)(OH)]⁻ + H₂O₂ ⇌ [WO(O₂)₂(OH)(H₂O)]⁻", "what": "Exchange of hydroxide, oxide or water for H₂O₂, to give W(VI) with 2 × peroxide, at a net charge of −1", "ligand": {"name": "peroxide", "as_a_neutral_molecule": "H₂O₂", "SMILES_without_its_movable_protons,_and_with_its_donors_numbered": "[O-:1][O-:2]"}, "about": "An equilibrium in water at 25 °C and infinite dilution, of the sort that decides what wet etches, cleans and polishes dissolve and keep in solution. A complex here has one central atom, and is given in its lowest form found, with whatever number of bound waters that has. Ions and ligands are crossed to fill series, so many of these species would really precipitate, polymerise or react further, or form too slowly to be seen, and none of that is considered.", "series": ["Exchange of hydroxide, oxide or water for H₂O₂, to give M(VI) with 2 × peroxide, at a net charge of −1", "Exchange of hydroxide, oxide or water for L, with a charge of 0, to give W(VI) with 2 × L, at a net charge of −1", "Exchange of hydroxide, oxide or water for H₂O₂, to give W(VI) with n × peroxide, at a net charge of −1", "Exchange of hydroxide, oxide or water for H₂O₂, to give W(VI) with 2 × peroxide, at a net charge of q"], "method": {"solvent": "There are two models of the water, both inside a continuum. The fuller one gives each solute 12 explicit outer waters, beyond any that are bound to its centre. The other has no outer waters. The continuum has no hydrogen bonds, and hydrates small or highly charged ions too weakly, so without outer waters a reaction that neutralises charge is often too favourable by many powers of ten.", "structures": "The learned potential OrbMol-v2, with a cheap continuum and corrections from DFT, searched the number of bound waters, the donors, the protons' places, the shape and the conformation. The lowest forms were then relaxed in B3LYP-D4 by PySCF, in C-PCM water with SMD's radii, with def2-SVP on H to F, def2-TZVP on heavier atoms (less the main groups' f functions), and diffuse functions on N, chalcogens and halogens. They were ranked by their free energy in ωB97M-V, the main method, less 8 kJ/mol for each bound water, which is our estimate of its gain from outer waters. The lowest was given outer waters, as were any close second and any likely form with one or two more bound waters, which may last only among outer ones. The lowest of those was then taken, by that method and the potential's vibrations, or by DFT's own where those were in doubt. It's used in every method. The model with no outer waters uses the form from which that cluster was begun, which needn't be its own lowest. Except under its clusters, a species is described below as it is with no outer waters.", "outer_waters": "The learned potential searched about 250 arrangements of the outer waters on that form, and B3LYP-D4 relaxed the whole of the likeliest cluster in which the solute keeps its protons and ligands. Its vibrations are from one-sided differences of DFT's forces, less the potential's estimate of their anharmonic error. A solute X has the chemical potential of X(H₂O)₁₂, less that of (H₂O)₁₂ at a twelfth of the liquid's concentration. One minimum so stands for the liquid's many arrangements. Bound waters may come off as it relaxes, which leaves more than 12 outer ones, and those further ones are subtracted at water's own chemical potential. The solute's conformation isn't searched again among the waters, so it may keep an inner hydrogen bond that they would really open. A free ligand, or an ion with only water's ligands, usually has the mean of two or three independent searches. Any CCSD(T) value with outer waters is ωB97M-V's, plus what CCSD(T) changes in the reaction without them, in which each proton is for this counted as H₃O⁺ less H₂O. There is none if a species has another form among the waters.", "free_energies": "All methods share the terms for nuclear motion: a rigid rotor with B3LYP-D4's unscaled harmonic vibrations, from differences of its forces, with Grimme's free-rotor entropy for modes under about 100 cm⁻¹. Small imaginary wavenumbers, which waters' nearly free turns often give, count as real. The terms include the spin's multiplicity and the symmetry number, which for a complex and its clusters is that of its donors on the nearest ideal polyhedron, halved if it's chiral and its ligand isn't. A linear complex has the whole molecule's, if that is larger. Other forms, conformers and orbital degeneracy aren't counted. Solutes are at 1 mol/L, and water is the pure liquid.", "stand_ins": "So it searched again, with a closed-shell element standing in for the centre, for the forms and outer waters of [WO₂(O₂)(OH)]⁻, and for the forms and outer waters of [WO(O₂)₂(OH)(H₂O)]⁻. DFT relaxed both results with the real element, and the second was taken if it was clearly lower or a new form.", "energies": "Final energies are single points by PySCF, in the def2-TZVPD basis with density fitting, in SMD's continuum of water at 25 °C, with SMD18's radii for Br and I and at least 2 Å for each metal. Elements past Kr have def2's scalar-relativistic core potentials, and there is no other relativity, no spin–orbit coupling and no counterpoise correction. The second continuum is C-PCM, with 1.2 times the van der Waals radii (1.32 Å for H, and at least 2.4 Å for metals) and no surface tensions. The values in a vacuum are on the same structures. There most ions with two or more negative charges don't bind their last electrons, which only the basis holds in. CCSD(T) is a composite estimate of its basis limit in a vacuum, with ωB97M-V's solvation energy added: Hartree–Fock in quadruple zeta, MP2's correlation extrapolated from triple and quadruple zeta (both by PySCF), and Psi4's DLPNO-CCSD(T) less its local MP2 in triple zeta, with its normal cut-offs, but for a tight one on pairs and looser ones on triples. The bases are jun-cc-pV(n+d)Z for H, B to F and Al to Cl, cc-pwCVnZ for the d block, and aug-cc-pwCVnZ less its highest diffuse shell for the heavier p block, with core potentials from Cu on. The d block's outer cores and the heavier p block's d shells are correlated, and other cores are frozen. On 14 small reactions of ours, the local approximation was 0.014 eV (0.6% of their mean size) from canonical CCSD(T) on average, and at most 0.04 eV (3%), and bound every complex a little too weakly. The local approximation can err more for a metal's oxo ions than for other species. On seven such reactions it was within 0.04 eV of canonical CCSD(T) for four, and off by 1.0, 2.2 and 2.3 powers of ten for the rest, the last being for HMnO₄'s pKa with no outer waters, which it puts at −2.0 against the canonical −4.3 (about 50% off). ", "water": "With outer waters, a water molecule's chemical potential is the step from (H₂O)₁₂ to (H₂O)₁₃, by the means of about 16 searches of each. Without them, it's that of one molecule in the continuum, at 55.34 mol/L.", "properties": "Charges, spins and Wiberg's bond orders are of ωB97M-V's orbitals in SMD, in intrinsic atomic orbitals that are built on the free atoms' Hartree–Fock orbitals. The frontier levels are that calculation's too, where the lowest empty one is often a diffuse state, and the dipole is about the centre of mass.", "tests": "Of 464 species that were searched again with twice the starts, 13 came out over 14 kJ/mol lower with outer waters, which is 2.5 powers of ten in a constant, and 13 as much higher. The largest fall was 25 kJ/mol. Of 925 searches of outer waters on ions that had several, 1 ended over 25 kJ/mol above their middle one, or the lower of two. Such a stray is left out, but wouldn't be noticed in a complex with a ligand, which nearly always has only one. In 189 reactions with no outer waters, ωB97M-V/def2-QZVPPD was 2.9 kJ/mol from the main method on average (4.2% of their free energies' mean size). In 189 reactions with no outer waters, ωB97M-V by Psi4 was 0.9 kJ/mol from the main method on average (1.3% of their free energies' mean size).", "runs": "The runs below include those on rival forms, whose warnings needn't apply to the forms that are used."}, "results": [{"model": "with 12 outer waters", "equation": "[WO₂(O₂)(OH)]⁻ + H₂O₂ ⇌ [WO(O₂)₂(OH)(H₂O)]⁻", "known_error": "We found too few measured constants of this sort to check it. As a rough guide, this is the check of our binding constants. Against 553 binding constants that were measured, or follow from measured constants, ωB97M-V's values with 12 outer waters were 2.5 powers of ten off on average (50% of their mean size), with a mean error of +1.8.", "scatter": "Independent searches of one solute's outer waters scatter by about 6 kJ/mol, which here is a standard deviation of about 1.5 in the value.", "log₁₀ K of exchange": {"ωB97M-V": 9.3, "PBE0-D3(BJ)": 4.9, "r²SCAN-D4": 7.9, "CCSD(T)": 9.4}, "agreement": "The 4 methods agree in sign, and span 4.5, or 48% of ωB97M-V's value. They share the structures and the model of the water, whose errors aren't in that spread."}, {"model": "with no outer waters", "equation": "[WO₂(O₂)(OH)]⁻ + H₂O₂ ⇌ [WO(O₂)₂(OH)(H₂O)]⁻", "known_error": "We found too few measured constants of this sort to check it. As a rough guide, this is the check of our binding constants. Against 553 binding constants that were measured, or follow from measured constants, ωB97M-V's values with no outer waters were 9.3 powers of ten off on average (185% of their mean size), with a mean error of +9.3.", "log₁₀ K of exchange": {"ωB97M-V": 5.1, "PBE0-D3(BJ)": 3.7, "r²SCAN-D4": 6.8, "LC-ωPBE-D3(BJ)": 4.1, "CCSD(T)": 5.2}, "agreement": "The 5 methods agree in sign, and span 3.1, or 61% of ωB97M-V's value. They share the structures and the model of the water, whose errors aren't in that spread.", "in_another_continuum": {"ωB97M-V in C-PCM": 6.7}}], "free_energy's_parts_kJ_per_mol": {"ωB97M-V energy in a vacuum": -81.1, "ωB97M-V SMD solvation": 6.0, "B3LYP-D4 nuclear motion, with spin and symmetry": 45.8, "total with no outer waters": -29.3, "ωB97M-V change to the model with outer waters": -24.0, "total with 12 outer waters": -53.4}, "species": [{"species": "[WO₂(O₂)(OH)]⁻", "spin": "singlet", "coordination_number": 5, "shape": "irregular, and nearest to trigonal bipyramidal", "bonds_to_the_centre": [{"donor": "O of O₂", "B3LYP-D4_lengths_Å": [1.942, 1.998], "ωB97M-V_bond_orders": [0.72, 0.57]}, {"donor": "O", "B3LYP-D4_lengths_Å": [1.75, 1.75], "ωB97M-V_bond_orders": [1.55, 1.55]}, {"donor": "OH", "B3LYP-D4_lengths_Å": [1.926], "ωB97M-V_bond_orders": [0.78]}], "ωB97M-V_charges_e": {"W": 2.09, "O₂": -1.04, "O, on average": -0.81, "OH": -0.43}, "most_positive_proton": {"on": "O", "ωB97M-V_charge_e": 0.417, "B3LYP-D4_bond_length_Å": 0.97}, "ωB97M-V_levels_eV": {"highest filled": -9.678, "lowest empty": 0.977}, "ωB97M-V_dipole_D": 3.67, "ωB97M-V_SMD_solvation_energy_kJ_per_mol": -268.4, "CCSD_T1_diagnostic": 0.0229, "B3LYP-D4_zero_point_energy_kJ_per_mol": 62.5, "symmetry_number": 1, "searched": {"relaxations by the learned potential": 792, "constitutions ranked by DFT": 99, "forms that DFT began to relax": 18}, "other_forms": [{"form": "[WO₂(O₂)(OH)(H₂O)]⁻", "spin": "singlet", "shape": "octahedral", "donors": {"O of O₂": 2, "O": 2, "OH": 1, "H₂O": 1}, "free_energy_above_it_with_no_outer_waters_kJ_per_mol": {"ωB97M-V": 19.9, "PBE0-D3(BJ)": 25.6, "r²SCAN-D4": 18.9, "LC-ωPBE-D3(BJ)": 24.1}}, {"form": "[WO(O₂)(OH)₃]⁻", "spin": "singlet", "shape": "pentagonal pyramidal", "donors": {"O of O₂": 2, "OH": 3, "O": 1}, "free_energy_above_it_with_no_outer_waters_kJ_per_mol": {"ωB97M-V": 28.4, "PBE0-D3(BJ)": 31.0, "r²SCAN-D4": 23.3, "LC-ωPBE-D3(BJ)": 28.7}}], "forms_compared_with_outer_waters": {"about": "Each is from its own search, and as DFT left it. Their free energies are by ωB97M-V and the learned potential's vibrations, and are unsure by about 10 kJ/mol. ", "forms": [{"form": "[WO₂(O₂)(OH)]⁻", "spin": "singlet", "shape": "trigonal bipyramidal", "donors": {"O of O₂": 2, "O": 2, "OH": 1}, "free_energy_kJ_per_mol": 0}, {"form": "[WO₂(O₂)(OH)(H₂O)]⁻", "spin": "singlet", "shape": "octahedral", "donors": {"O of O₂": 2, "O": 2, "OH": 1, "H₂O": 1}, "free_energy_kJ_per_mol": 11}]}, "its_clusters_with_outer_waters": [{"hydrogen_bonds_given_to_the_outer_waters": 1, "hydrogen_bonds_taken_from_them": 6, "ωB97M-V_charge_on_them_e": -0.18, "B3LYP-D4_bonds_to_the_centre_Å": {"O of O₂": [1.948, 1.994], "O": [1.744, 1.77], "OH": [1.893]}, "ωB97M-V_chemical_potential_less_that_with_no_outer_waters_kJ_per_mol": 14.6}]}, {"species": "H₂O₂", "spin": "singlet", "the_ligands'_movable_protons_are_on": {"O": 2}, "most_positive_proton": {"on": "O", "ωB97M-V_charge_e": 0.427, "B3LYP-D4_bond_length_Å": 0.975}, "ωB97M-V_most_negative_donor's_charge_e": -0.43, "ωB97M-V_levels_eV": {"highest filled": -11.226, "lowest empty": 1.436}, "ωB97M-V_dipole_D": 2.77, "ωB97M-V_SMD_solvation_energy_kJ_per_mol": -37.8, "CCSD_T1_diagnostic": 0.012, "B3LYP-D4_zero_point_energy_kJ_per_mol": 68.7, "symmetry_number": 2, "searched": {"relaxations by the learned potential": 88, "constitutions ranked by DFT": 1, "forms that DFT began to relax": 1}, "its_clusters_with_outer_waters": [{"hydrogen_bonds_given_to_the_outer_waters": 2, "hydrogen_bonds_taken_from_them": 3, "ωB97M-V_charge_on_them_e": 0.06, "ωB97M-V_chemical_potential_less_that_with_no_outer_waters_kJ_per_mol": 17.4}, {"hydrogen_bonds_given_to_the_outer_waters": 2, "hydrogen_bonds_taken_from_them": 3, "ωB97M-V_charge_on_them_e": 0.05, "ωB97M-V_chemical_potential_less_that_with_no_outer_waters_kJ_per_mol": 14.0}, {"hydrogen_bonds_given_to_the_outer_waters": 2, "hydrogen_bonds_taken_from_them": 3, "ωB97M-V_charge_on_them_e": 0.04, "ωB97M-V_chemical_potential_less_that_with_no_outer_waters_kJ_per_mol": 11.1}]}, {"species": "[WO(O₂)₂(OH)(H₂O)]⁻", "spin": "singlet", "coordination_number": 7, "shape": "distorted pentagonal bipyramidal", "opposite_each_other": ["H₂O and O", "O of O₂ and O of O₂"], "bonds_to_the_centre": [{"donor": "O of O₂", "B3LYP-D4_lengths_Å": [1.963, 1.963, 1.972, 1.976], "ωB97M-V_bond_orders": [0.67, 0.68, 0.66, 0.65]}, {"donor": "O", "B3LYP-D4_lengths_Å": [1.723], "ωB97M-V_bond_orders": [1.72]}, {"donor": "OH", "B3LYP-D4_lengths_Å": [1.965], "ωB97M-V_bond_orders": [0.69]}, {"donor": "H₂O", "B3LYP-D4_lengths_Å": [2.478], "ωB97M-V_bond_orders": [0.15]}], "ωB97M-V_charges_e": {"W": 2.06, "O₂, on average": -0.99, "OH": -0.48, "H₂O": 0.1, "O": -0.69}, "most_positive_proton": {"on": "O", "ωB97M-V_charge_e": 0.426, "B3LYP-D4_bond_length_Å": 0.971}, "ωB97M-V_levels_eV": {"highest filled": -9.54, "lowest empty": 0.893}, "ωB97M-V_dipole_D": 7.0, "ωB97M-V_SMD_solvation_energy_kJ_per_mol": -300.2, "CCSD_T1_diagnostic": 0.0213, "B3LYP-D4_zero_point_energy_kJ_per_mol": 136.7, "symmetry_number": 1, "searched": {"relaxations by the learned potential": 1056, "constitutions ranked by DFT": 130, "forms that DFT began to relax": 29}, "other_forms": [{"form": "[WO(O₂)₂(OH)]⁻", "spin": "singlet", "shape": "pentagonal pyramidal", "donors": {"O of O₂": 4, "OH": 1, "O": 1}, "free_energy_above_it_with_no_outer_waters_kJ_per_mol": {"ωB97M-V": 1.4, "PBE0-D3(BJ)": -7.0, "r²SCAN-D4": 1.3, "LC-ωPBE-D3(BJ)": -4.1}}], "B3LYP-D4_harmonic_wavenumbers_cm⁻¹": "107 149 168 180 188 213 225 233 252 262 295 309 439 527 536 540 549 585 602 786 897 908 953 1580 3757 3788 3832", "B3LYP-D4_atoms_Å": "W 0.000 0.000 0.000; O -0.868 -1.761 -0.022; O -0.079 -1.529 -1.249; O -0.614 1.739 0.697; O -1.239 0.600 1.399; O 0.781 0.959 -1.527; O -2.072 0.437 -1.286; O 1.417 -0.314 0.928; H 0.933 1.905 -1.375; H -2.052 -0.006 -2.150; H -2.175 1.380 -1.490", "its_clusters_with_outer_waters": [{"hydrogen_bonds_given_to_the_outer_waters": 3, "hydrogen_bonds_taken_from_them": 8, "ωB97M-V_charge_on_them_e": -0.21, "B3LYP-D4_bonds_to_the_centre_Å": {"O of O₂": [1.975, 1.977, 1.982, 2.0], "O": [1.717], "OH": [1.963], "H₂O": [2.332]}, "ωB97M-V_chemical_potential_less_that_with_no_outer_waters_kJ_per_mol": 4.7}], "the_first_cluster's_B3LYP-D4_atoms_Å": "W 0.000 0.000 0.000; O -1.446 -1.282 -0.416; O -0.399 -1.321 -1.448; O 0.005 1.725 0.976; O -1.159 0.897 1.323; O 1.448 0.717 -1.114; O -1.293 1.290 -1.449; O 0.953 -0.977 1.042; H 1.518 1.712 -1.107; H -1.248 1.004 -2.393; H -1.183 2.269 -1.422; O -1.076 0.001 -3.861; H -1.026 -0.724 -3.207; H -0.123 0.190 -4.032; O 1.564 3.407 -1.063; H 0.621 3.686 -1.033; H 1.917 3.791 -1.879; O 3.922 -0.239 -0.453; H 4.552 0.292 -0.964; H 3.033 0.106 -0.714; O -3.917 -0.660 -1.539; H -3.803 -0.736 -2.499; H -3.022 -0.833 -1.168; O 4.141 0.307 2.295; H 3.328 0.800 2.538; H 4.058 0.135 1.331; O -4.794 1.887 -0.947; H -4.461 0.984 -1.180; H -4.784 2.378 -1.782; O -2.976 3.028 0.796; H -3.649 2.644 0.183; H -2.428 2.258 1.052; O -1.164 3.991 -0.984; H -1.594 4.581 -1.621; H -1.850 3.783 -0.293; O 1.814 1.700 3.078; H 1.980 2.612 3.361; H 1.206 1.776 2.306; O 1.670 0.365 -3.833; H 2.028 1.206 -4.153; H 1.625 0.465 -2.851; O -0.521 0.334 4.055; H -0.875 0.426 3.148; H 0.351 0.770 3.979; O 1.008 -3.708 -1.091; H 0.511 -2.872 -1.231; H 0.901 -4.195 -1.921"}], "run_times": ["a search by a learned potential (OrbMol-v2, with a cheap continuum), with single points by B3LYP-D4 in C-PCM water in PySCF, 4 runs (3 to 17 atoms): 18 to 183 s each on 8 vCPUs (AMD EPYC, Intel Xeon).", "relaxation of the likeliest forms by B3LYP-D4 in C-PCM water, in PySCF, 3 runs (3 to 10 atoms): 17 to 151 s each on 4 vCPUs (AMD EPYC).", "a search by a learned potential (OrbMol-v2, with a cheap continuum), with single points and forces by B3LYP-D4 in C-PCM water in PySCF, 4 runs (16 to 17 atoms): 165 to 335 s each on 8 vCPUs (AMD EPYC, Intel Xeon).", "relaxation of the likeliest forms by B3LYP-D4 in C-PCM water, in PySCF, 9 runs (11 to 14 atoms): 94 to 343 s each on 8 vCPUs (AMD EPYC, Intel Xeon).", "a search by a learned potential (OrbMol-v2, with a cheap continuum and a closed-shell stand-in for the centre), with single points by B3LYP-D4 in C-PCM water in PySCF, 2 runs (16 to 17 atoms): 109 to 135 s each on 8 vCPUs (AMD EPYC, Intel Xeon).", "a search by a learned potential (OrbMol-v2, with a cheap continuum and a closed-shell stand-in for the centre), with single points and forces by B3LYP-D4 in C-PCM water in PySCF, 4 runs (16 to 17 atoms): 173 to 677 s each on 8 vCPUs (AMD EPYC, Intel Xeon).", "vibrations by B3LYP-D4 in C-PCM water, in PySCF, 7 runs (3 to 11 atoms): 5 to 376 s each on 4 vCPUs (AMD EPYC).", "def2-TZVPD single points in PySCF, in four functionals in SMD water, and in ωB97M-V also in C-PCM and a vacuum, 18 runs (3 to 14 atoms): 11 to 483 s each on 4 vCPUs (AMD EPYC, Intel Xeon).", "a search for forms with more bound waters by a learned potential (OrbMol-v2, with a cheap continuum), with single points by B3LYP-D4 in C-PCM water in PySCF (13 atoms): 39 s on 8 vCPUs (Intel Xeon).", "a search of outer waters by a learned potential (OrbMol-v2, with a cheap continuum), 6 runs (40 to 47 atoms): 629 to 1,045 s each on 32 vCPUs (AMD EPYC).", "relaxation with outer waters by B3LYP-D4 in C-PCM water, in PySCF, 9 runs (40 to 47 atoms): 251 to 1,869 s each on 16 vCPUs (AMD EPYC, Intel Xeon).", "a search of outer waters by a learned potential (OrbMol-v2, with a cheap continuum), with a closed-shell stand-in for the centre, 3 runs (43 to 47 atoms): 617 to 997 s each on 32 vCPUs (AMD EPYC, Intel Xeon).", "def2-TZVPD single points in PySCF, in three functionals in SMD water, 3 runs (43 to 47 atoms): 793 to 1,291 s each on 16 vCPUs (AMD EPYC).", "vibrations with outer waters by B3LYP-D4 in C-PCM water, in PySCF, 6 runs (40 to 47 atoms): 796 to 2,677 s each on 32 vCPUs (AMD EPYC, Intel Xeon).", "def2-TZVPD single points in PySCF, in three functionals in SMD water, 3 runs (40 atoms): 822 to 1,223 s each on 8 vCPUs (AMD EPYC)."]}